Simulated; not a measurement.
{"formula": "Ba5SnTe6", "space_group": "C2/m", "property": "point defect", "of": {"defect": "interstitial Ba"}, "method": {"name": "r²SCAN+rVV10 supercell at one k-point, searched from several starting structures in PBEsol, corrected for its size, and set against HSE06's band edges", "program": "VASP 6.6.1, with our DFT code for the band edges and the permittivity, and pydefect 0.10.1 for the correction"}, "notes": ["Charges from +2 to −2 were calculated, in a supercell of 48 atoms whose images lie 12.9 Å apart. There, at one mean-value k-point, away from Γ, VASP relaxed 14 defect structures with PBEsol, and then, with r²SCAN+rVV10, the best at each charge that the defect held. A relaxation stops, often at its first step in the second functional, once it is predicted to gain under 4 meV more in the first or 8 meV in the second, and that gain is counted. One that runs out of steps may have up to 50 meV left. The size correction (after Kumagai and Oba) uses a static permittivity of 24 to 33 by axis.", "The remaining notes are on the crystal's structure and ground state.", "The gap in r²SCAN+rVV10 is typically 20 to 30% too narrow, by our tests.", "With spin–orbit coupling a gap in r²SCAN+rVV10 is usually too narrow, so it needn't be nearer the real one than the gap without."], "caution": "Some of these results are doubtful; see the notes after them.", "structure": {"cell": {"a": 8.472, "b": 14.67, "c": 8.472, "beta": 109.51}, "sites": [["Ba", "2a", 0, 0, 0], ["Ba", "4g", 0, 0.3315, 0], ["Ba", "4h", 0, 0.1661, 0.5], ["Sn", "2d", 0, 0.5, 0.5], ["Te", "4i", 0.2618, 0, 0.7429], ["Te", "8j", 0.2403, 0.34, 0.7414]], "relaxed_in": "r²SCAN+rVV10", "starting_structure": "a calculated one from the Alexandria database"}, "values": {"host_band_gap_eV": 2.3, "stable_charges": [2, 1, 0], "further_charges_may_be_stable": true, "transition_levels": [{"charges": "+2/+1", "above_valence_band_eV": 1.48, "below_conduction_band_eV": 0.82}, {"charges": "+1/0", "above_valence_band_eV": 1.7, "below_conduction_band_eV": 0.6}], "formation_energy_with_fermi_level_at_valence_band_top_eV": {"+2": 0.11, "+1": 1.59, "0": 3.29}, "formation_energy_with_fermi_level_in_mid_gap_eV": 2.41, "growth_for_these_energies": {"favours_the_defect": "most", "chemical_potentials_from_elements_at_0_K_eV": {"Ba": -3.66}, "in_equilibrium_with": ["the phases into which the crystal would decompose, in its place", "elemental Sn", "solid BaTe from the Materials Project", "solid SnTe from the Materials Project"]}, "opposite_growth": {"chemical_potentials_from_elements_at_0_K_eV": {"Ba": -4.03}, "in_equilibrium_with": ["the phases into which the crystal would decompose, in its place", "solid BaTe from the Materials Project", "solid SnTe from the Materials Project", "solid Ba₂SnTe₅ from the Materials Project"], "adds_to_formation_energy_eV": 0.37}, "unpaired_electrons": {"+2": 0, "+1": 1, "0": 0}, "capture_of_a_carrier": {"charge_before": 1, "captures": "hole", "zero_phonon_line_eV": 1.48, "relaxation_energy_eV": 0.51, "mean_phonon_energy_meV": 12, "huang_rhys_factor": 42.2, "classical_barrier_to_nonradiative_capture_eV": 0.46, "emission_peak_if_radiative_eV": 0.97, "emission_width_at_300_K_eV": 0.39}}, "ground_state": {"method": "r²SCAN+rVV10", "program": "our DFT code", "energy_above_hull_meV_per_atom": 37, "magnetic_order": "none"}, "notes_on_the_results": {"notes": ["Aligned by the mean electrostatic potential, HSE06's valence-band top lies 0.21 eV below r²SCAN+rVV10's, and its conduction-band bottom 0.16 eV above r²SCAN+rVV10's, whose gap is 1.93 eV with the supercell's settings. These values leave out spin–orbit coupling, which narrows the ground state's gap by 0.13 eV. Unless it is said below, a deep level stays put while those edges move, so its depth changes by that edge's shift.", "At a charge of +2, it has 1 Sn at 3.31 Å and 6 Te at 3.36 to 3.74 Å, and one Sn atom has moved 3.0 Å away from it. At a charge of +1, with one unpaired electron and 50% of the atoms' spin on one Sn, it has 1 Sn at 3.41 Å and 6 Te at 3.41 to 3.73 Å, and one Sn atom has moved 3.3 Å away from it. At a charge of 0, it has 1 Sn at 3.12 Å and 3 Te at 3.28 Å, and one Sn atom has moved 2.2 Å away from it. At a charge of −1, with one unpaired electron and 57% of the atoms' spin on one Sn, it has 1 Sn at 3.09 Å and 4 Te at 3.33 to 3.52 Å, and one Sn atom has moved 2.5 Å away from it. At a charge of −2, it has 1 Sn at 3.11 Å and 4 Te at 3.36 to 3.54 Å, and one Sn atom has moved 2.6 Å away from it.", "These energies put the crystal 37 meV per atom above its competing phases of other formulas, so it is taken as level with them, which narrows the chemical potentials' range or fixes them. From its element at 0 K, whatever else that would form, it costs 3.66 eV less.", "At a charge of +1 the defect can capture a hole from the valence-band top, which frees 1.48 eV. The atoms then move, by 7.3 amu^½ Å in mass-weighted distance, and give 0.51 eV to phonons, so the emission peaks at 0.97 eV. Of that relaxation, 0.13 eV is the correction for the cell's size, mostly for the ions' polarisation beyond it. The motion and its forces are only those within the cell. By the forces that set off that motion, the phonons' mean energy is 12 meV, and so the Huang–Rhys factor is 42. That makes the band 0.19 eV wide at half its height in the cold, and 0.39 eV at 300 K. The two states' parabolas cross 0.46 eV up, which is the classical barrier to capture without light. Any error in HSE06's gap passes into these energies. Stiff modes rule the phonons' mean energy, so the Huang–Rhys factor is a lower bound. The hole is taken from its band's edge, though by this method it first traps itself in this crystal, by perhaps 0.27 eV, which would lower the zero-phonon line by as much. In our tests in GaN, this method's emission peaks were 0.15 to 0.9 eV too low.", "At a charge of −1 or −2 the defect has more electrons than its kind usually holds. The extra electrons may be trapped on the host's atoms beside it, and no run shows whether they would be lower if trapped far away.", "A charge more negative than 0 would be unusual for this defect, and isn't counted. Whether a charge more negative than 0 is stable isn't known, since that turns on an energy that this method can't give.", "These numbers aren't settled, and are only for information. With the Fermi level at the valence-band top, the formation energy came out at 5.31 eV at a charge of −1 and 7.50 eV at −2. Counted from the valence-band top, the runs put the level (0/−1) at 2.02 eV and the level (−1/−2) at 2.19 eV.", "The charge +1 is stable by only 0.11 eV, which is within this method's error, so it may not be stable at all. Only its likeliest places were calculated, so a lower one may have been missed. At a charge of +2, +1, 0, −1 and −2 it has pushed one Sn so far that it may have taken that atom's site, and left that atom as the interstitial. The two may then cost less apart. Only the nearest neighbours are listed, so longer bonds may be left out."], "on_the_method": {"known_error": "This sort of defect wasn't checked systematically, but donors' levels deeper than 0.1 eV were 0.4 eV from measured ones on average, and anion vacancies' 0.6 eV; formation energies were 0.5 eV off for Schottky and Frenkel pairs, nearly all in halides, and a like calculation of neutral oxygen vacancies was 0.8 eV off."}}, "run_times": {"this_property": ["Our DFT code, r²SCAN single point, 2 runs (12 atoms): 12 s (3×3×3 k-mesh) and 26 s (84 k-points) on 4 vCPUs (AMD EPYC).", "Our DFT code, r²SCAN single point with band energies, 2 runs (12 atoms, 3×3×3 k-mesh): 12 s (bands at 37 k-points) and 16 s (bands at 52 k-points) on 16 vCPUs (AMD EPYC).", "Our DFT code, r²SCAN single point with band energies (12 atoms, 3×3×3 k-mesh, bands at 10 k-points): 16 s on 4 vCPUs (AMD EPYC).", "Our DFT code, HSE06 single point with band energies, 2 runs (12 atoms, 3×3×3 k-mesh): 2.9 min (bands at 1 k-point) and 3.9 min (bands at 4 k-points) on 16 vCPUs (AMD EPYC).", "Our DFT code, r²SCAN single point with band energies (12 atoms, 36 k-points, bands at 4 k-points): 23 s on 4 vCPUs (AMD EPYC).", "Our DFT code, r²SCAN DFPT Γ-point phonons, permittivity and Born charges with their ground state (12 atoms, 32 k-points, further k-points of its own for the field's response): 67 s on 16 vCPUs (AMD EPYC).", "Our DFT code, r²SCAN DFPT Γ-point phonons with their ground state (12 atoms, 5×5×5 k-mesh): 1.8 min on 16 vCPUs (AMD EPYC).", "pydefect, finite-size charge corrections, 18 runs: 2 s each on 4 vCPUs (Intel Xeon), summing to 36 s.", "Its runs, timed or not, include those on the perfect crystal, and any on an element, but not those behind its hull of competing phases."]}}